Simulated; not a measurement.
{"formula": "LaYNi10", "space_group": "Pmmm", "property": "Bader charges", "method": {"name": "r²SCAN, with Bader's analysis of the density", "program": "our DFT code", "known_error": "In our tests on over 100 crystals, our DFT code's and VASP's mean charges of an element differed by 0.01 e in the median, and by about 0.3 e at most, in perchlorates, where our DFT code's match a calculation with all the electrons."}, "notes": ["A Bader charge is not an oxidation state: in a salt it's usually smaller, and in an alloy it also counts how the atoms share the space.", "Our own script averages the atoms' charges, and gives any maximum of the density on a bond between two like atoms of a non-metal or metalloid to those atoms.", "Electrons between the atoms, as in an electride, count as an atom's unless the density has a maximum there.", "The remaining notes are on the crystal's structure and ground state.", "r²SCAN can give a metal moments that are too large, or that the real one lacks, and can choose the wrong order."], "values": {"mean_charges_e": {"La": 1.43, "Y": 1.74, "Ni": -0.32}, "mean_basin_volumes_Å3": {"La": 19.1, "Y": 14.1, "Ni": 13.0}}, "structure": {"cell": {"a": 3.924, "b": 4.9, "c": 8.498}, "sites": [["La", "1a", 0, 0, 0], ["Y", "1g", 0, 0.5, 0.5], ["Ni", "1d", 0.5, 0, 0.5], ["Ni", "1f", 0.5, 0.5, 0], ["Ni", "2q", 0, 0, 0.3367], ["Ni", "2r", 0, 0.5, 0.1707], ["Ni", "4v", 0.5, 0.2538, 0.2562]], "relaxed_in": "r²SCAN", "starting_structure": "a calculated one from the Materials Project"}, "ground_state": {"method": "r²SCAN", "program": "our DFT code", "energy_above_hull_meV_per_atom": 2, "magnetic_order": "ferromagnetic"}, "run_times": {"this_property": ["Our DFT code, r²SCAN single point with Bader charges (12 atoms, 504 k-points, spin-polarised): 50 s on 16 vCPUs (AMD EPYC)."]}}